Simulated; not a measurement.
{"formula": "LiTl2NbS4", "space_group": "Fddd", "property": "band gap", "method": {"name": "HSE06, without phonons or spin–orbit coupling, but for the values that name the coupling", "program": "dft", "known_error": "In our tests on 150 semiconductors to which it gave 1 to 4 eV, HSE06 missed the measured gap by 0.3 eV on average, and was up to about 1 eV too narrow in ionic ones."}, "notes": ["HSE06's band edges were sought on its k-mesh, at points where the ground state's bands lie at or near their edges, and where its own levels pointed to a narrower gap. So a place that symmetry doesn't fix is usually taken from those bands, and is only rough.", "The change that spin–orbit coupling makes to the gap is from HSE06 made self-consistent with it.", "In our tests on 16 gaps under 4 eV, HSE06 with the coupling was 0.2 eV narrower than measured on average, and it can be 1 eV narrower in an ionic crystal.", "Coordinates of k are in the reciprocal axes of the conventional cell."], "values": {"band_gap_eV": 2.82, "gap_type": "indirect", "valence_top_at": "near k = (0.33, 1, 1)", "conduction_bottom_at": "near k = (0.14, 0, 0)", "least_direct_gap_eV": 2.96, "least_direct_gap_at": "near k = (0.2, 0, 0)", "band_gap_with_spin_orbit_eV": 2.74, "least_direct_gap_with_spin_orbit_eV": 2.88}, "structure": {"origin_choice": 2, "cell": {"a": 5.946, "b": 12.869, "c": 22.157}, "sites": [["Li", "8a", 0.125, 0.125, 0.125], ["Tl", "16g", 0.125, 0.125, 0.4482], ["Nb", "8b", 0.125, 0.125, 0.625], ["S", "32h", 0.0993, 0.2744, 0.934]], "relaxed_in": "r²SCAN+rVV10", "starting_structure": "a calculated one, made by putting other elements into a structure from the Materials Project or the Crystallography Open Database and relaxing it with the learned potential PET-OMat"}, "ground_state": {"method": "r²SCAN+rVV10", "program": "dft", "energy_above_hull_meV_per_atom": 47, "band_gap_eV": 2.36, "band_gap_with_spin_orbit_eV": 2.28, "magnetic_order": "none"}, "run_times": {"this_property": ["HSE06 single point with band energies (16 atoms, 30 k-points, bands at 7 k-points): 30 s on 16 vCPUs (AMD EPYC).", "HSE06 single point with band energies (16 atoms, 12 k-points, bands at 2 k-points): 23 s on 16 vCPUs (Intel Xeon).", "HSE06+SOC single point with band energies (16 atoms, 12 k-points, bands at 2 k-points): 40 s on 32 vCPUs (AMD EPYC).", "Together these used 35 vCPU-minutes."]}}